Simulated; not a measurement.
{"material": "amorphous In₀.₆Sr₀.₄O₁.₃ on 4H-SiC", "family": "amorphous insulators on GaN and silicon carbide", "design": {"channel": "4H-SiC", "host": "In", "guest": "Sr", "share": 0.4, "nitrogen": 0}, "what": "one periodic stack of amorphous In₀.₆Sr₀.₄O₁.₃ and 4H-SiC(0001), with two interfaces", "formula": "In26Sr17C120H24O68Si120", "method": "Quenched from the melt with the learned potential PET-MAD, and partly relaxed in r²SCAN with the channel's inner planes held. The barriers use this stack's line-up, HSE06 edges for the channel, and dielectric-dependent PBE0 edges for the vibrating glass. The channel is two mirrored halves, whose backs are capped with hydrogen and face each other across a gap.", "check_against_measurements": {"summary": "Barriers for holes were compared with 18 photoemission values from three groups, mostly of simple oxides on GaN. A change of insulator within one group's values was 0.63 eV off, against 1.03 eV for predicting no change, but among the metal oxides alone it was hardly better than predicting no change. Barriers for electrons failed the same check (1.6 eV off, no better than no change), and oxynitrides, the interface's own dipole and the other properties are unchecked.", "properties": {"barrier for holes": {"bar": "missed, with an error in a change of 0.63 eV, where 0.5 was allowed and predicting no change gives 1.03", "least_change_taken_as_resolved": "0.65 eV"}}, "failed": {"barrier for electrons": "an error in a change of 1.63 eV, against a bar of 0.50 and 1.60 for predicting no change"}}, "known_limit": "Against 12 measured cases on GaN and SiC, ten of this method's conduction edges were within about 0.8 eV, as often high as low. MgO's was about 3 eV too low, and that of an oxide of Al and Ti 1.5 eV too high. So a change in the barrier for electrons between insulators was no better than predicting none.", "caveats": ["By our own rule, a cell is partly crystallised if its cations' strongest Bragg peak is over half a perfect crystal's. Glassy ones have 0.15 to 0.4 of it, and some lie between.", "The hybrid's gaps of these glasses can miss those of real films by about 2 eV either way. Silica's is 9.9 eV against a measured 8.9 (Afanas'ev and Stesmans, 2000), and MgO's barriers on GaN are 2.3 eV for holes and 0.1 for electrons, against a measured 1.2 and 2.8 (Supardan and colleagues, 2019)."], "quench_ps": 13.8, "partly_crystallised": false, "strongest_bragg_peak_of_the_cations": 0.463, "barriers_ev": {"electrons": null, "holes": null}, "r2scan_gap_at_one_k_point_ev": 0.037, "largest_force_left_ev_angstrom": 0.072, "structure_from_learned_potential": {"lattice_angstrom": [[9.228, 5.328, 0.0], [-9.228, 5.328, 0.0], [0.0, 0.0, 47.609]], "sites_fractional": [["Si", 0.0014, 0.5059, 0.5763], ["Si", 0.1641, 0.8363, 0.5749], ["Si", 0.9968, 0.9985, 0.5756], ["Si", 0.1669, 0.3371, 0.5758], ["Si", 0.3347, 0.6769, 0.5764], ["Si", 0.3335, 0.1691, 0.5765], ["Si", 0.4993, 0.5025, 0.5769], ["Si", 0.6676, 0.8321, 0.576], ["Si", 0.5084, 0.0048, 0.5758], ["Si", 0.6669, 0.3343, 0.5784], ["Si", 0.8304, 0.666, 0.5753], ["Si", 0.8371, 0.1725, 0.5768], ["C", 0.1665, 0.6709, 0.5621], ["C", 0.3358, 0.0023, 0.5632], ["C", 0.1664, 0.1678, 0.5626], ["C", 0.3338, 0.5058, 0.5631], ["C", 0.5029, 0.8366, 0.5621], ["C", 0.5007, 0.3349, 0.5636], ["C", 0.6655, 0.6658, 0.5619], ["C", 0.8328, 0.0029, 0.5626], ["C", 0.6703, 0.1719, 0.5627], ["C", 0.8318, 0.4997, 0.5628], ["C", 0.9977, 0.833, 0.5618], ["C", 0.0015, 0.3385, 0.5625], ["Si", 0.1665, 0.667, 0.5229], ["Si", 0.3339, 0.0005, 0.5233], ["Si", 0.1666, 0.1669, 0.5232], ["Si", 0.3336, 0.5013, 0.5234], ["Si", 0.5006, 0.8338, 0.523], ["Si", 0.5005, 0.3337, 0.5236], ["Si", 0.6662, 0.6662, 0.5229], ["Si", 0.833, 0.0007, 0.5232], ["Si", 0.6675, 0.1679, 0.5233], ["Si", 0.8325, 0.4992, 0.5233], ["Si", 0.9993, 0.833, 0.5227], ["Si", 0.0, 0.3342, 0.5232], ["C", 0.1667, 0.5, 0.5096], ["C", 0.3333, 0.8333, 0.5096], ["C", 0.1667, 1.0, 0.5096], ["C", 0.3333, 0.3333, 0.5096], ["C", 0.5, 0.6667, 0.5096], ["C", 0.5, 0.1667, 0.5096], ["C", 0.6667, 0.5, 0.5096], ["C", 0.8333, 0.8333, 0.5096], ["C", 0.6667, 1.0, 0.5096], ["C", 0.8333, 0.3333, 0.5096], ["C", 0.0, 0.6667, 0.5096], ["C", 0.0, 0.1667, 0.5096], ["Si", 0.1667, 0.5, 0.4698], ["Si", 0.3333, 0.8333, 0.4698], ["Si", 0.1667, 1.0, 0.4698], ["Si", 0.3333, 0.3333, 0.4698], ["Si", 0.5, 0.6667, 0.4698], ["Si", 0.5, 0.1667, 0.4698], ["Si", 0.6667, 0.5, 0.4698], ["Si", 0.8333, 0.8333, 0.4698], ["Si", 0.6667, 1.0, 0.4698], ["Si", 0.8333, 0.3333, 0.4698], ["Si", 0.0, 0.6667, 0.4698], ["Si", 0.0, 0.1667, 0.4698], ["C", 0.1667, 0.6667, 0.4566], ["C", 0.3333, 0.0, 0.4566], ["C", 0.1667, 0.1667, 0.4566], ["C", 0.3333, 0.5, 0.4566], ["C", 0.5, 0.8333, 0.4566], ["C", 0.5, 0.3333, 0.4566], ["C", 0.6667, 0.6667, 0.4566], ["C", 0.8333, 0.0, 0.4566], ["C", 0.6667, 0.1667, 0.4566], ["C", 0.8333, 0.5, 0.4566], ["C", 0.0, 0.8333, 0.4566], ["C", 0.0, 0.3333, 0.4566], ["Si", 0.1667, 0.6667, 0.4169], ["Si", 0.3333, 0.0, 0.4169], ["Si", 0.1667, 0.1667, 0.4169], ["Si", 0.3333, 0.5, 0.4169], ["Si", 0.5, 0.8333, 0.4169], ["Si", 0.5, 0.3333, 0.4169], ["Si", 0.6667, 0.6667, 0.4169], ["Si", 0.8333, 0.0, 0.4169], ["Si", 0.6667, 0.1667, 0.4169], ["Si", 0.8333, 0.5, 0.4169], ["Si", 0.0, 0.8333, 0.4169], ["Si", 0.0, 0.3333, 0.4169], ["C", 1.0, 0.5, 0.4038], ["C", 0.1667, 0.8333, 0.4038], ["C", 0.0, 0.0, 0.4038], ["C", 0.1667, 0.3333, 0.4038], ["C", 0.3333, 0.6667, 0.4038], ["C", 0.3333, 0.1667, 0.4038], ["C", 0.5, 0.5, 0.4038], ["C", 0.6667, 0.8333, 0.4038], ["C", 0.5, 1.0, 0.4038], ["C", 0.6667, 0.3333, 0.4038], ["C", 0.8333, 0.6667, 0.4038], ["C", 0.8333, 0.1667, 0.4038], ["Si", 1.0, 0.5, 0.3641], ["Si", 0.1667, 0.8333, 0.3641], ["Si", 0.0, 0.0, 0.3641], ["Si", 0.1667, 0.3333, 0.3641], ["Si", 0.3333, 0.6667, 0.3641], ["Si", 0.3333, 0.1667, 0.3641], ["Si", 0.5, 0.5, 0.3641], ["Si", 0.6667, 0.8333, 0.3641], ["Si", 0.5, 1.0, 0.3641], ["Si", 0.6667, 0.3333, 0.3641], ["Si", 0.8333, 0.6667, 0.3641], ["Si", 0.8333, 0.1667, 0.3641], ["C", 0.1667, 0.6667, 0.3508], ["C", 0.3333, 0.0, 0.3508], ["C", 0.1667, 0.1667, 0.3508], ["C", 0.3333, 0.5, 0.3508], ["C", 0.5, 0.8333, 0.3508], ["C", 0.5, 0.3333, 0.3508], ["C", 0.6667, 0.6667, 0.3508], ["C", 0.8333, 0.0, 0.3508], ["C", 0.6667, 0.1667, 0.3508], ["C", 0.8333, 0.5, 0.3508], ["C", 0.0, 0.8333, 0.3508], ["C", 0.0, 0.3333, 0.3508], ["H", 0.1667, 0.6667, 0.3283], ["H", 0.3333, 0.0, 0.3283], ["H", 0.1667, 0.1667, 0.3283], ["H", 0.3333, 0.5, 0.3283], ["H", 0.5, 0.8333, 0.3283], ["H", 0.5, 0.3333, 0.3283], ["H", 0.6667, 0.6667, 0.3283], ["H", 0.8333, 0.0, 0.3283], ["H", 0.6667, 0.1667, 0.3283], ["H", 0.8333, 0.5, 0.3283], ["H", 0.0, 0.8333, 0.3283], ["H", 0.0, 0.3333, 0.3283], ["Si", 0.9978, 0.4988, 0.9982], ["Si", 0.1657, 0.8374, 0.9986], ["Si", 0.9971, 0.0014, 0.9984], ["Si", 0.1632, 0.3304, 0.9974], ["Si", 0.3317, 0.6639, 0.9991], ["Si", 0.3397, 0.1713, 0.9987], ["Si", 0.5035, 0.503, 0.9985], ["Si", 0.6662, 0.8322, 0.0005], ["Si", 0.4944, 0.9961, 0.0006], ["Si", 0.6669, 0.3383, 0.0005], ["Si", 0.8331, 0.6683, 0.0002], ["Si", 0.8229, 0.1633, 0.9986], ["C", 0.1654, 0.6669, 0.0121], ["C", 0.3316, 0.001, 0.0136], ["C", 0.1672, 0.1667, 0.0122], ["C", 0.3312, 0.4979, 0.0124], ["C", 0.4978, 0.8306, 0.0136], ["C", 0.501, 0.337, 0.0138], ["C", 0.6673, 0.6679, 0.014], ["C", 0.8313, 0.0009, 0.0133], ["C", 0.6606, 0.1664, 0.0137], ["C", 0.8355, 0.5023, 0.0136], ["C", 0.9992, 0.8358, 0.0132], ["C", 0.9964, 0.3315, 0.012], ["Si", 0.1662, 0.6665, 0.0519], ["Si", 0.3328, 0.0004, 0.0525], ["Si", 0.1668, 0.1668, 0.0517], ["Si", 0.3327, 0.4992, 0.0519], ["Si", 0.4994, 0.8325, 0.0527], ["Si", 0.4999, 0.3339, 0.0526], ["Si", 0.6667, 0.6667, 0.0527], ["Si", 0.8334, 0.0004, 0.0524], ["Si", 0.6656, 0.1667, 0.0526], ["Si", 0.8341, 0.5005, 0.0526], ["Si", 0.0001, 0.8342, 0.0523], ["Si", 0.9995, 0.333, 0.0517], ["C", 0.1667, 0.5, 0.066], ["C", 0.3333, 0.8333, 0.066], ["C", 0.1667, 1.0, 0.066], ["C", 0.3333, 0.3333, 0.066], ["C", 0.5, 0.6667, 0.066], ["C", 0.5, 0.1667, 0.066], ["C", 0.6667, 0.5, 0.066], ["C", 0.8333, 0.8333, 0.066], ["C", 0.6667, 1.0, 0.066], ["C", 0.8333, 0.3333, 0.066], ["C", 0.0, 0.6667, 0.066], ["C", 0.0, 0.1667, 0.066], ["Si", 0.1667, 0.5, 0.1058], ["Si", 0.3333, 0.8333, 0.1058], ["Si", 0.1667, 1.0, 0.1058], ["Si", 0.3333, 0.3333, 0.1058], ["Si", 0.5, 0.6667, 0.1058], ["Si", 0.5, 0.1667, 0.1058], ["Si", 0.6667, 0.5, 0.1058], ["Si", 0.8333, 0.8333, 0.1058], ["Si", 0.6667, 1.0, 0.1058], ["Si", 0.8333, 0.3333, 0.1058], ["Si", 0.0, 0.6667, 0.1058], ["Si", 0.0, 0.1667, 0.1058], ["C", 0.1667, 0.6667, 0.119], ["C", 0.3333, 0.0, 0.119], ["C", 0.1667, 0.1667, 0.119], ["C", 0.3333, 0.5, 0.119], ["C", 0.5, 0.8333, 0.119], ["C", 0.5, 0.3333, 0.119], ["C", 0.6667, 0.6667, 0.119], ["C", 0.8333, 0.0, 0.119], ["C", 0.6667, 0.1667, 0.119], ["C", 0.8333, 0.5, 0.119], ["C", 0.0, 0.8333, 0.119], ["C", 0.0, 0.3333, 0.119], ["Si", 0.1667, 0.6667, 0.1587], ["Si", 0.3333, 0.0, 0.1587], ["Si", 0.1667, 0.1667, 0.1587], ["Si", 0.3333, 0.5, 0.1587], ["Si", 0.5, 0.8333, 0.1587], ["Si", 0.5, 0.3333, 0.1587], ["Si", 0.6667, 0.6667, 0.1587], ["Si", 0.8333, 0.0, 0.1587], ["Si", 0.6667, 0.1667, 0.1587], ["Si", 0.8333, 0.5, 0.1587], ["Si", 0.0, 0.8333, 0.1587], ["Si", 0.0, 0.3333, 0.1587], ["C", 1.0, 0.5, 0.1718], ["C", 0.1667, 0.8333, 0.1718], ["C", 0.0, 0.0, 0.1718], ["C", 0.1667, 0.3333, 0.1718], ["C", 0.3333, 0.6667, 0.1718], ["C", 0.3333, 0.1667, 0.1718], ["C", 0.5, 0.5, 0.1718], ["C", 0.6667, 0.8333, 0.1718], ["C", 0.5, 1.0, 0.1718], ["C", 0.6667, 0.3333, 0.1718], ["C", 0.8333, 0.6667, 0.1718], ["C", 0.8333, 0.1667, 0.1718], ["Si", 1.0, 0.5, 0.2115], ["Si", 0.1667, 0.8333, 0.2115], ["Si", 0.0, 0.0, 0.2115], ["Si", 0.1667, 0.3333, 0.2115], ["Si", 0.3333, 0.6667, 0.2115], ["Si", 0.3333, 0.1667, 0.2115], ["Si", 0.5, 0.5, 0.2115], ["Si", 0.6667, 0.8333, 0.2115], ["Si", 0.5, 1.0, 0.2115], ["Si", 0.6667, 0.3333, 0.2115], ["Si", 0.8333, 0.6667, 0.2115], ["Si", 0.8333, 0.1667, 0.2115], ["C", 0.1667, 0.6667, 0.2248], ["C", 0.3333, 0.0, 0.2248], ["C", 0.1667, 0.1667, 0.2248], ["C", 0.3333, 0.5, 0.2248], ["C", 0.5, 0.8333, 0.2248], ["C", 0.5, 0.3333, 0.2248], ["C", 0.6667, 0.6667, 0.2248], ["C", 0.8333, 0.0, 0.2248], ["C", 0.6667, 0.1667, 0.2248], ["C", 0.8333, 0.5, 0.2248], ["C", 0.0, 0.8333, 0.2248], ["C", 0.0, 0.3333, 0.2248], ["H", 0.1667, 0.6667, 0.2473], ["H", 0.3333, 0.0, 0.2473], ["H", 0.1667, 0.1667, 0.2473], ["H", 0.3333, 0.5, 0.2473], ["H", 0.5, 0.8333, 0.2473], ["H", 0.5, 0.3333, 0.2473], ["H", 0.6667, 0.6667, 0.2473], ["H", 0.8333, 0.0, 0.2473], ["H", 0.6667, 0.1667, 0.2473], ["H", 0.8333, 0.5, 0.2473], ["H", 0.0, 0.8333, 0.2473], ["H", 0.0, 0.3333, 0.2473], ["O", 0.8986, 0.6703, 0.7741], ["O", 0.48, 0.9775, 0.9668], ["In", 0.7234, 0.7109, 0.7665], ["In", 0.4872, 0.2769, 0.6437], ["O", 0.1447, 0.7435, 0.725], ["In", 0.5316, 0.0262, 0.7527], ["O", 0.9733, 0.0454, 0.8933], ["Sr", 0.5977, 0.5784, 0.8395], ["O", 0.847, 0.8244, 0.8449], ["O", 0.9826, 0.1613, 0.7198], ["Sr", 0.3407, 0.0167, 0.8085], ["In", 0.142, 0.2967, 0.6896], ["O", 0.5892, 0.5294, 0.7416], ["O", 0.5256, 0.011, 0.6099], ["O", 0.8821, 0.7771, 0.6653], ["O", 0.675, 0.3536, 0.9669], ["O", 0.6691, 0.82, 0.6095], ["O", 0.9051, 0.5306, 0.665], ["O", 0.8266, 0.6637, 0.6096], ["In", 0.0826, 0.5707, 0.6912], ["O", 0.7367, 0.2021, 0.6709], ["O", 0.1005, 0.8177, 0.8221], ["O", 0.4668, 0.9141, 0.7162], ["O", 0.7577, 0.1587, 0.7503], ["O", 0.3313, 0.2603, 0.8982], ["In", 0.8303, 0.2348, 0.7083], ["O", 0.2052, 0.0847, 0.8462], ["In", 0.6698, 0.6606, 0.6384], ["In", 0.9604, 0.604, 0.8148], ["Sr", 0.1397, 0.5433, 0.7543], ["O", 0.8276, 0.939, 0.7861], ["O", 0.1561, 0.3248, 0.9636], ["O", 0.4981, 0.5033, 0.6109], ["In", 0.9361, 0.1261, 0.7628], ["O", 0.5621, 0.7357, 0.6653], ["O", 0.137, 0.024, 0.7773], ["O", 0.9889, 0.1592, 0.8347], ["In", 0.2552, 0.57, 0.8672], ["In", 0.0065, 0.9614, 0.8143], ["Sr", 0.1628, 0.6879, 0.9316], ["O", 0.1708, 0.0179, 0.7148], ["Sr", 0.7627, 0.5651, 0.7004], ["Sr", 0.4973, 0.6928, 0.7114], ["O", 0.28, 0.4188, 0.8411], ["In", 0.297, 0.931, 0.6971], ["In", 0.3802, 0.1379, 0.8734], ["O", 0.9683, 0.4385, 0.7918], ["O", 0.6674, 0.3302, 0.613], ["In", 0.8277, 0.5105, 0.9394], ["Sr", 0.7956, 0.3283, 0.861], ["In", 0.9659, 0.9507, 0.6935], ["Sr", 0.9507, 0.2422, 0.9294], ["Sr", 0.7388, 0.3896, 0.7686], ["Sr", 0.5722, 0.1684, 0.9351], ["In", 0.4748, 0.9049, 0.8796], ["In", 0.9944, 0.7033, 0.6375], ["In", 0.8096, 0.9913, 0.8607], ["O", 0.1592, 0.8419, 0.6096], ["Sr", 0.8232, 0.8282, 0.9323], ["O", 0.664, 0.8275, 0.9664], ["In", 0.8695, 0.3514, 0.6389], ["O", 0.0673, 0.4046, 0.6646], ["O", 0.2427, 0.5041, 0.7114], ["O", 0.575, 0.6754, 0.7979], ["Sr", 0.0459, 0.8306, 0.8717], ["O", 0.0019, 0.5205, 0.6104], ["O", 0.328, 0.1684, 0.6111], ["O", 0.9142, 0.4449, 0.7236], ["O", 0.4597, 0.895, 0.7872], ["O", 0.9401, 0.6904, 0.912], ["O", 0.9885, 0.001, 0.9646], ["In", 0.0544, 0.8493, 0.7483], ["O", 0.2882, 0.2831, 0.663], ["O", 0.0584, 0.515, 0.8455], ["O", 0.7934, 0.152, 0.9658], ["O", 0.6347, 0.9769, 0.9106], ["O", 0.1665, 0.8476, 0.9651], ["O", 0.4287, 0.755, 0.8474], ["O", 0.2026, 0.7608, 0.6654], ["O", 0.3737, 0.6997, 0.9055], ["O", 0.8326, 0.6693, 0.9664], ["O", 0.8569, 0.8217, 0.7287], ["O", 0.9917, 0.987, 0.6093], ["Sr", 0.712, 0.9909, 0.645], ["O", 0.3329, 0.7, 0.6101], ["In", 0.5948, 0.8664, 0.8141], ["In", 0.3445, 0.8871, 0.6326], ["O", 0.3609, 0.1793, 0.9653], ["O", 0.3333, 0.6629, 0.9645], ["O", 0.4835, 0.1811, 0.7669], ["O", 0.5966, 0.4711, 0.664], ["O", 0.5311, 0.1049, 0.8544], ["In", 0.1362, 0.1559, 0.6322], ["In", 0.1518, 0.2307, 0.8697], ["In", 0.5082, 0.8321, 0.9424], ["O", 0.1677, 0.3371, 0.6096], ["O", 0.5158, 0.5141, 0.9654], ["O", 0.845, 0.1833, 0.6108], ["O", 0.7862, 0.3491, 0.9098], ["O", 0.1309, 0.3095, 0.7749], ["In", 0.0936, 0.3691, 0.8156], ["O", 0.9818, 0.1023, 0.6655], ["Sr", 0.3467, 0.4538, 0.9314], ["O", 0.3978, 0.0604, 0.6613], ["Sr", 0.3206, 0.2599, 0.7511], ["Sr", 0.3256, 0.5293, 0.6423], ["Sr", 0.1828, 0.0409, 0.9351], ["O", 0.1416, 0.3935, 0.8948], ["O", 0.3053, 0.9445, 0.8975], ["O", 0.7465, 0.4762, 0.8283], ["O", 0.9947, 0.4995, 0.9636]]}, "structure_after_r2scan": {"lattice_angstrom": [[9.228, 5.328, 0.0], [-9.228, 5.328, 0.0], [0.0, 0.0, 47.609]], "sites_fractional": [["Si", 0.0017, 0.5027, 0.5762], ["Si", 0.1652, 0.8345, 0.575], ["Si", 0.996, 0.9965, 0.5755], ["Si", 0.1671, 0.3349, 0.5759], ["Si", 0.3351, 0.6739, 0.5759], ["Si", 0.3346, 0.1664, 0.576], ["Si", 0.4994, 0.4999, 0.5766], ["Si", 0.6668, 0.829, 0.5758], ["Si", 0.5091, 0.0028, 0.5756], ["Si", 0.6676, 0.3323, 0.5777], ["Si", 0.8315, 0.6644, 0.575], ["Si", 0.8369, 0.1696, 0.5764], ["C", 0.1661, 0.6683, 0.5623], ["C", 0.336, 0.9998, 0.5631], ["C", 0.1662, 0.1654, 0.5628], ["C", 0.3335, 0.5029, 0.5632], ["C", 0.5025, 0.8341, 0.5619], ["C", 0.5007, 0.3327, 0.5634], ["C", 0.6655, 0.663, 0.5619], ["C", 0.8315, 0.9997, 0.5626], ["C", 0.6703, 0.1696, 0.5625], ["C", 0.8324, 0.4977, 0.5628], ["C", 0.9982, 0.8314, 0.562], ["C", 0.0014, 0.3356, 0.5626], ["Si", 0.1666, 0.6669, 0.5229], ["Si", 0.3342, 0.0001, 0.5231], ["Si", 0.1668, 0.1667, 0.5231], ["Si", 0.3337, 0.5011, 0.5233], ["Si", 0.5009, 0.8337, 0.5228], ["Si", 0.5009, 0.3336, 0.5234], ["Si", 0.6664, 0.666, 0.5228], ["Si", 0.833, 0.0004, 0.5231], ["Si", 0.6678, 0.1677, 0.5231], ["Si", 0.833, 0.4992, 0.5232], ["Si", 0.9998, 0.8331, 0.5227], ["Si", 0.0004, 0.3341, 0.5231], ["C", 0.1667, 0.5, 0.5096], ["C", 0.3333, 0.8333, 0.5096], ["C", 0.1667, 1.0, 0.5096], ["C", 0.3333, 0.3333, 0.5096], ["C", 0.5, 0.6667, 0.5096], ["C", 0.5, 0.1667, 0.5096], ["C", 0.6667, 0.5, 0.5096], ["C", 0.8333, 0.8333, 0.5096], ["C", 0.6667, 1.0, 0.5096], ["C", 0.8333, 0.3333, 0.5096], ["C", 0.0, 0.6667, 0.5096], ["C", 0.0, 0.1667, 0.5096], ["Si", 0.1667, 0.5, 0.4698], ["Si", 0.3333, 0.8333, 0.4698], ["Si", 0.1667, 1.0, 0.4698], ["Si", 0.3333, 0.3333, 0.4698], ["Si", 0.5, 0.6667, 0.4698], ["Si", 0.5, 0.1667, 0.4698], ["Si", 0.6667, 0.5, 0.4698], ["Si", 0.8333, 0.8333, 0.4698], ["Si", 0.6667, 1.0, 0.4698], ["Si", 0.8333, 0.3333, 0.4698], ["Si", 0.0, 0.6667, 0.4698], ["Si", 0.0, 0.1667, 0.4698], ["C", 0.1667, 0.6667, 0.4566], ["C", 0.3333, 0.0, 0.4566], ["C", 0.1667, 0.1667, 0.4566], ["C", 0.3333, 0.5, 0.4566], ["C", 0.5, 0.8333, 0.4566], ["C", 0.5, 0.3333, 0.4566], ["C", 0.6667, 0.6667, 0.4566], ["C", 0.8333, 0.0, 0.4566], ["C", 0.6667, 0.1667, 0.4566], ["C", 0.8333, 0.5, 0.4566], ["C", 0.0, 0.8333, 0.4566], ["C", 0.0, 0.3333, 0.4566], ["Si", 0.1667, 0.6667, 0.4169], ["Si", 0.3333, 0.0, 0.4169], ["Si", 0.1667, 0.1667, 0.4169], ["Si", 0.3333, 0.5, 0.4169], ["Si", 0.5, 0.8333, 0.4169], ["Si", 0.5, 0.3333, 0.4169], ["Si", 0.6667, 0.6667, 0.4169], ["Si", 0.8333, 0.0, 0.4169], ["Si", 0.6667, 0.1667, 0.4169], ["Si", 0.8333, 0.5, 0.4169], ["Si", 0.0, 0.8333, 0.4169], ["Si", 0.0, 0.3333, 0.4169], ["C", 1.0, 0.5, 0.4038], ["C", 0.1667, 0.8333, 0.4038], ["C", 0.0, 0.0, 0.4038], ["C", 0.1667, 0.3333, 0.4038], ["C", 0.3333, 0.6667, 0.4038], ["C", 0.3333, 0.1667, 0.4038], ["C", 0.5, 0.5, 0.4038], ["C", 0.6667, 0.8333, 0.4038], ["C", 0.5, 1.0, 0.4038], ["C", 0.6667, 0.3333, 0.4038], ["C", 0.8333, 0.6667, 0.4038], ["C", 0.8333, 0.1667, 0.4038], ["Si", 1.0, 0.5, 0.3641], ["Si", 0.1667, 0.8333, 0.3641], ["Si", 0.0, 0.0, 0.3641], ["Si", 0.1667, 0.3333, 0.3641], ["Si", 0.3333, 0.6667, 0.3641], ["Si", 0.3333, 0.1667, 0.3641], ["Si", 0.5, 0.5, 0.3641], ["Si", 0.6667, 0.8333, 0.3641], ["Si", 0.5, 1.0, 0.3641], ["Si", 0.6667, 0.3333, 0.3641], ["Si", 0.8333, 0.6667, 0.3641], ["Si", 0.8333, 0.1667, 0.3641], ["C", 0.1667, 0.6667, 0.3508], ["C", 0.3333, 0.0, 0.3508], ["C", 0.1667, 0.1667, 0.3508], ["C", 0.3333, 0.5, 0.3508], ["C", 0.5, 0.8333, 0.3508], ["C", 0.5, 0.3333, 0.3508], ["C", 0.6667, 0.6667, 0.3508], ["C", 0.8333, 0.0, 0.3508], ["C", 0.6667, 0.1667, 0.3508], ["C", 0.8333, 0.5, 0.3508], ["C", 0.0, 0.8333, 0.3508], ["C", 0.0, 0.3333, 0.3508], ["H", 0.1667, 0.6667, 0.3283], ["H", 0.3333, 0.0, 0.3283], ["H", 0.1667, 0.1667, 0.3283], ["H", 0.3333, 0.5, 0.3283], ["H", 0.5, 0.8333, 0.3283], ["H", 0.5, 0.3333, 0.3283], ["H", 0.6667, 0.6667, 0.3283], ["H", 0.8333, 0.0, 0.3283], ["H", 0.6667, 0.1667, 0.3283], ["H", 0.8333, 0.5, 0.3283], ["H", 0.0, 0.8333, 0.3283], ["H", 0.0, 0.3333, 0.3283], ["Si", 0.9997, 0.4986, 0.9988], ["Si", 0.1667, 0.8342, 0.9987], ["Si", 0.0004, 0.0023, 0.9979], ["Si", 0.165, 0.332, 0.9981], ["Si", 0.3327, 0.6634, 0.9999], ["Si", 0.3385, 0.1726, 0.9982], ["Si", 0.5064, 0.5065, 0.9988], ["Si", 0.6699, 0.8334, 0.001], ["Si", 0.4952, 0.9942, 0.9999], ["Si", 0.6669, 0.3372, 0.9998], ["Si", 0.8341, 0.667, 0.0], ["Si", 0.826, 0.1651, 0.9987], ["C", 0.1655, 0.6651, 0.0126], ["C", 0.3314, 0.0004, 0.0128], ["C", 0.1666, 0.1658, 0.0123], ["C", 0.3317, 0.4967, 0.0128], ["C", 0.499, 0.8298, 0.0135], ["C", 0.5003, 0.3358, 0.0133], ["C", 0.6688, 0.6676, 0.0143], ["C", 0.8339, 0.0015, 0.0131], ["C", 0.6599, 0.1647, 0.0131], ["C", 0.8343, 0.4996, 0.0134], ["C", 0.9997, 0.8344, 0.0127], ["C", 0.9965, 0.3304, 0.0124], ["Si", 0.1667, 0.6667, 0.0523], ["Si", 0.3334, 0.0009, 0.0523], ["Si", 0.1671, 0.1669, 0.052], ["Si", 0.3335, 0.4995, 0.0523], ["Si", 0.5001, 0.8329, 0.0528], ["Si", 0.5004, 0.3343, 0.0525], ["Si", 0.6675, 0.667, 0.053], ["Si", 0.8346, 0.0011, 0.0525], ["Si", 0.6658, 0.1668, 0.0525], ["Si", 0.8341, 0.5003, 0.0526], ["Si", 0.0005, 0.8345, 0.0522], ["Si", 0.9999, 0.3332, 0.0521], ["C", 0.1667, 0.5, 0.066], ["C", 0.3333, 0.8333, 0.066], ["C", 0.1667, 1.0, 0.066], ["C", 0.3333, 0.3333, 0.066], ["C", 0.5, 0.6667, 0.066], ["C", 0.5, 0.1667, 0.066], ["C", 0.6667, 0.5, 0.066], ["C", 0.8333, 0.8333, 0.066], ["C", 0.6667, 1.0, 0.066], ["C", 0.8333, 0.3333, 0.066], ["C", 0.0, 0.6667, 0.066], ["C", 0.0, 0.1667, 0.066], ["Si", 0.1667, 0.5, 0.1058], ["Si", 0.3333, 0.8333, 0.1058], ["Si", 0.1667, 1.0, 0.1058], ["Si", 0.3333, 0.3333, 0.1058], ["Si", 0.5, 0.6667, 0.1058], ["Si", 0.5, 0.1667, 0.1058], ["Si", 0.6667, 0.5, 0.1058], ["Si", 0.8333, 0.8333, 0.1058], ["Si", 0.6667, 1.0, 0.1058], ["Si", 0.8333, 0.3333, 0.1058], ["Si", 0.0, 0.6667, 0.1058], ["Si", 0.0, 0.1667, 0.1058], ["C", 0.1667, 0.6667, 0.119], ["C", 0.3333, 0.0, 0.119], ["C", 0.1667, 0.1667, 0.119], ["C", 0.3333, 0.5, 0.119], ["C", 0.5, 0.8333, 0.119], ["C", 0.5, 0.3333, 0.119], ["C", 0.6667, 0.6667, 0.119], ["C", 0.8333, 0.0, 0.119], ["C", 0.6667, 0.1667, 0.119], ["C", 0.8333, 0.5, 0.119], ["C", 0.0, 0.8333, 0.119], ["C", 0.0, 0.3333, 0.119], ["Si", 0.1667, 0.6667, 0.1587], ["Si", 0.3333, 0.0, 0.1587], ["Si", 0.1667, 0.1667, 0.1587], ["Si", 0.3333, 0.5, 0.1587], ["Si", 0.5, 0.8333, 0.1587], ["Si", 0.5, 0.3333, 0.1587], ["Si", 0.6667, 0.6667, 0.1587], ["Si", 0.8333, 0.0, 0.1587], ["Si", 0.6667, 0.1667, 0.1587], ["Si", 0.8333, 0.5, 0.1587], ["Si", 0.0, 0.8333, 0.1587], ["Si", 0.0, 0.3333, 0.1587], ["C", 1.0, 0.5, 0.1718], ["C", 0.1667, 0.8333, 0.1718], ["C", 0.0, 0.0, 0.1718], ["C", 0.1667, 0.3333, 0.1718], ["C", 0.3333, 0.6667, 0.1718], ["C", 0.3333, 0.1667, 0.1718], ["C", 0.5, 0.5, 0.1718], ["C", 0.6667, 0.8333, 0.1718], ["C", 0.5, 1.0, 0.1718], ["C", 0.6667, 0.3333, 0.1718], ["C", 0.8333, 0.6667, 0.1718], ["C", 0.8333, 0.1667, 0.1718], ["Si", 1.0, 0.5, 0.2115], ["Si", 0.1667, 0.8333, 0.2115], ["Si", 0.0, 0.0, 0.2115], ["Si", 0.1667, 0.3333, 0.2115], ["Si", 0.3333, 0.6667, 0.2115], ["Si", 0.3333, 0.1667, 0.2115], ["Si", 0.5, 0.5, 0.2115], ["Si", 0.6667, 0.8333, 0.2115], ["Si", 0.5, 1.0, 0.2115], ["Si", 0.6667, 0.3333, 0.2115], ["Si", 0.8333, 0.6667, 0.2115], ["Si", 0.8333, 0.1667, 0.2115], ["C", 0.1667, 0.6667, 0.2248], ["C", 0.3333, 0.0, 0.2248], ["C", 0.1667, 0.1667, 0.2248], ["C", 0.3333, 0.5, 0.2248], ["C", 0.5, 0.8333, 0.2248], ["C", 0.5, 0.3333, 0.2248], ["C", 0.6667, 0.6667, 0.2248], ["C", 0.8333, 0.0, 0.2248], ["C", 0.6667, 0.1667, 0.2248], ["C", 0.8333, 0.5, 0.2248], ["C", 0.0, 0.8333, 0.2248], ["C", 0.0, 0.3333, 0.2248], ["H", 0.1667, 0.6667, 0.2473], ["H", 0.3333, 0.0, 0.2473], ["H", 0.1667, 0.1667, 0.2473], ["H", 0.3333, 0.5, 0.2473], ["H", 0.5, 0.8333, 0.2473], ["H", 0.5, 0.3333, 0.2473], ["H", 0.6667, 0.6667, 0.2473], ["H", 0.8333, 0.0, 0.2473], ["H", 0.6667, 0.1667, 0.2473], ["H", 0.8333, 0.5, 0.2473], ["H", 0.0, 0.8333, 0.2473], ["H", 0.0, 0.3333, 0.2473], ["O", 0.9165, 0.6519, 0.7748], ["O", 0.4804, 0.9699, 0.9659], ["In", 0.7413, 0.6894, 0.7663], ["In", 0.4893, 0.2656, 0.6432], ["O", 0.1631, 0.7263, 0.7252], ["In", 0.5527, 0.0091, 0.7524], ["O", 0.9921, 0.0192, 0.8925], ["Sr", 0.6031, 0.5466, 0.8392], ["O", 0.8583, 0.8036, 0.8429], ["O", 0.0001, 0.1447, 0.7197], ["Sr", 0.3578, 0.9857, 0.8085], ["In", 0.1598, 0.2834, 0.6901], ["O", 0.6081, 0.5069, 0.7419], ["O", 0.5289, 0.0095, 0.6097], ["O", 0.8918, 0.7661, 0.6658], ["O", 0.6691, 0.3461, 0.9658], ["O", 0.6646, 0.8105, 0.6093], ["O", 0.9169, 0.5222, 0.6647], ["O", 0.8289, 0.6593, 0.6095], ["In", 0.0919, 0.5593, 0.6913], ["O", 0.7311, 0.1852, 0.6702], ["O", 0.1153, 0.7915, 0.8228], ["O", 0.4804, 0.896, 0.7162], ["O", 0.7751, 0.146, 0.7478], ["O", 0.3529, 0.2348, 0.897], ["In", 0.8554, 0.2292, 0.7046], ["O", 0.2243, 0.0623, 0.8453], ["In", 0.6696, 0.6472, 0.6377], ["In", 0.9747, 0.5789, 0.8151], ["Sr", 0.1493, 0.5171, 0.7535], ["O", 0.8434, 0.9226, 0.786], ["O", 0.158, 0.3275, 0.9643], ["O", 0.4961, 0.4968, 0.6109], ["In", 0.944, 0.1102, 0.7621], ["O", 0.5686, 0.7239, 0.6651], ["O", 0.1588, 0.9966, 0.7777], ["O", 0.0061, 0.136, 0.8345], ["In", 0.2721, 0.544, 0.868], ["In", 0.0249, 0.9383, 0.8135], ["Sr", 0.1681, 0.6693, 0.9317], ["O", 0.1864, 0.0001, 0.7154], ["Sr", 0.7713, 0.5494, 0.6997], ["Sr", 0.5115, 0.678, 0.7111], ["O", 0.2991, 0.397, 0.8408], ["In", 0.313, 0.9146, 0.6969], ["In", 0.3936, 0.1043, 0.8731], ["O", 0.9814, 0.4135, 0.7919], ["O", 0.6689, 0.3269, 0.6126], ["In", 0.834, 0.5028, 0.9401], ["Sr", 0.8132, 0.309, 0.8615], ["In", 0.983, 0.9374, 0.6941], ["Sr", 0.966, 0.2257, 0.9306], ["Sr", 0.7533, 0.37, 0.7669], ["Sr", 0.6022, 0.1575, 0.9346], ["In", 0.4901, 0.8753, 0.8799], ["In", 0.9972, 0.6919, 0.6366], ["In", 0.831, 0.9713, 0.8606], ["O", 0.162, 0.8393, 0.61], ["Sr", 0.8268, 0.8214, 0.9325], ["O", 0.6754, 0.8324, 0.9669], ["In", 0.8587, 0.3392, 0.6382], ["O", 0.0425, 0.3657, 0.6703], ["O", 0.2578, 0.4915, 0.7102], ["O", 0.5937, 0.6503, 0.7975], ["Sr", 0.0544, 0.8091, 0.8719], ["O", 0.0017, 0.5122, 0.6106], ["O", 0.3306, 0.1626, 0.6107], ["O", 0.9258, 0.4316, 0.7236], ["O", 0.4909, 0.8794, 0.7874], ["O", 0.9462, 0.6807, 0.9126], ["O", 0.9978, 0.0028, 0.9636], ["In", 0.0695, 0.8275, 0.748], ["O", 0.3013, 0.2837, 0.6613], ["O", 0.0778, 0.4914, 0.8457], ["O", 0.7993, 0.1567, 0.9655], ["O", 0.6461, 0.9511, 0.9114], ["O", 0.1665, 0.8327, 0.9649], ["O", 0.4566, 0.7285, 0.8478], ["O", 0.2195, 0.7442, 0.6655], ["O", 0.3818, 0.6744, 0.9054], ["O", 0.8327, 0.6628, 0.9662], ["O", 0.8729, 0.8049, 0.7292], ["O", 0.9867, 0.9851, 0.6094], ["Sr", 0.7355, 0.9834, 0.6445], ["O", 0.3337, 0.6941, 0.6098], ["In", 0.6189, 0.8414, 0.814], ["In", 0.3498, 0.8801, 0.632], ["O", 0.3508, 0.1841, 0.9643], ["O", 0.3316, 0.6575, 0.9654], ["O", 0.499, 0.1581, 0.7675], ["O", 0.6083, 0.4593, 0.6632], ["O", 0.5494, 0.0758, 0.8551], ["In", 0.1436, 0.1508, 0.6311], ["In", 0.1721, 0.2069, 0.8691], ["In", 0.5083, 0.8126, 0.9437], ["O", 0.1672, 0.3332, 0.6101], ["O", 0.5211, 0.5239, 0.9656], ["O", 0.845, 0.1774, 0.6106], ["O", 0.8095, 0.3442, 0.9099], ["O", 0.1443, 0.2849, 0.775], ["In", 0.1103, 0.3469, 0.8156], ["O", 0.9988, 0.0881, 0.666], ["Sr", 0.3523, 0.4071, 0.933], ["O", 0.3941, 0.0485, 0.6614], ["Sr", 0.3294, 0.2277, 0.7518], ["Sr", 0.3254, 0.5265, 0.642], ["Sr", 0.1895, 0.0144, 0.9346], ["O", 0.1579, 0.3625, 0.8946], ["O", 0.313, 0.9107, 0.8963], ["O", 0.7622, 0.4543, 0.8294], ["O", 0.9974, 0.4956, 0.9643]]}, "definitions": "The barrier for holes is the channel's valence edge less the insulator's, and that for electrons is the insulator's conduction edge less the channel's. By our own rule, the glass's valence edge passes over one filled level for every 20 anions, which in oxides usually puts it 0.2 to 0.7 eV under the highest, and with nitrogen can put it further. Its conduction edge passes over up to as many empty levels that are spread over fewer than ten atoms.", "notes_on_the_results": {"why_null": "Most of this design's stacks have no gap, so charge can cross their interfaces and pin the line-up. The mean barriers are left null, as are those of each stack with no gap."}, "run_times": ["r²SCAN and HSE06 on the channel's crystal (8 atoms): 8 s on 16 vCPUs (Intel Xeon).", "melt, quench and vibrations of the glass with PET-MAD, 6 runs (115 atoms): 1,625 to 1,977 s each on 4 vCPUs (AMD EPYC).", "r²SCAN relaxation of the glass in the DFT code, 6 runs (115 atoms): 126 to 589 s each on 16 vCPUs (AMD EPYC, Intel Xeon).", "levels of the glass in the DFT code, once with HSE06 and twice with dielectric-dependent PBE0, 6 runs (115 atoms): 417 to 945 s each on 16 vCPUs (AMD EPYC, Intel Xeon).", "melt and quench of the insulator on the channel with PET-MAD, 10 runs (279 atoms): 686 to 2,121 s each on 16 vCPUs (AMD EPYC, Intel Xeon).", "r²SCAN relaxation of the stack in the DFT code, 10 runs (375 atoms): 312 to 957 s each on 16 vCPUs (AMD EPYC, Intel Xeon)."]}